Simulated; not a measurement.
{"formula": "Ce3NiSiS7", "space_group": "P6_3", "property": "electric field gradients and quadrupole couplings", "method": {"name": "r²SCAN", "program": "our DFT code", "known_error": "In our tests on 74 crystals, none a known magnet or with a U, 83 quadrupole couplings lay typically 10% from the measured ones, but small ones can be far off, and in four salts with nearly degenerate d orbitals Fe's Mössbauer splittings were mostly 1.6 to 3 times too large."}, "notes": ["The gradients are for atoms at rest. Vzz is the tensor's principal value of largest size. A coupling is the size of eQVzz/h, for the isotope's tabulated quadrupole moment Q (Stone, IAEA, INDC(NDS)-0833, 2021). A site's number counts its element's sites in the structure's order.", "Spin–orbit coupling is left out, which can move the gradients at and beside Ce. In our tests it moved some heavy elements' by next to nothing, and Bi's in Bi₂Se₃ by over half.", "The gradient at Ni is less sure than the known error says. In our repeats of gradients over 0.3 × 10²¹ V/m² that passed our other checks, our DFT code's and VASP's sizes differed by over a quarter at 17 of 48 sites of Ni and 12 of 44 of Ir, against 4% of all others.", "The remaining notes are on the crystal's structure and ground state.", "r²SCAN leaves the 4f electron of trivalent Ce at the Fermi level, which can make an insulator a metal. A partly filled 4f shell has several states in r²SCAN, and a calculation can end in one that is up to 0.1 eV per atom above the lowest.", "Without a U, r²SCAN can turn an insulating sulfide or selenide with moments into a metal, as r²SCAN did GaV₄S₈ in our tests, though most such metals had no gap in HSE06 either.", "r²SCAN can give a metal moments that are too large, or that the real one lacks, and can choose the wrong order."], "caution": "Some of these results are doubtful; see the notes after them.", "values": {"sites": {"Ce": {"Vzz_1e21_V_per_m2": null}, "Ni": {"Vzz_1e21_V_per_m2": 7.77, "asymmetry": 0.09, "isotope": "61Ni", "quadrupole_coupling_size_MHz": 30.4, "highest_NQR_line_MHz": 15.2}, "Si": {"Vzz_1e21_V_per_m2": -0.97, "asymmetry": 0.08}, "S1": {"Vzz_1e21_V_per_m2": 9.3, "asymmetry": 0.02, "Vzz_axis": "along c (towards a neighbouring Si)", "isotope": "33S", "quadrupole_coupling_size_MHz": 15.6, "highest_NQR_line_MHz": 7.81}, "S2": {"Vzz_1e21_V_per_m2": 2.48, "asymmetry": 0.75, "Vzz_axis": "at right angles to c (towards a neighbouring Ni)", "isotope": "33S", "quadrupole_coupling_size_MHz": 4.17, "highest_NQR_line_MHz": 2.27}, "S3": {"Vzz_1e21_V_per_m2": 9.76, "asymmetry": 0.13, "Vzz_axis": "towards a neighbouring Si", "isotope": "33S", "quadrupole_coupling_size_MHz": 16.4, "highest_NQR_line_MHz": 8.21}}}, "structure": {"cell": {"a": 10.206, "c": 5.761}, "sites": [["Ce", "6c", 0.1228, 0.3542, 0], ["Ni", "2a", 0, 0, 0.4806], ["Si", "2b", "1/3", "2/3", 0.5867], ["S", "2b", "1/3", "2/3", 0.2229], ["S", "6c", 0.0844, 0.2453, 0.4875], ["S", "6c", 0.1131, 0.5884, 0.7276]], "relaxed_in": "r²SCAN", "starting_structure": "a guess, made by putting other elements into another crystal's structure, and relaxing or resizing it with learned potentials"}, "ground_state": {"method": "r²SCAN", "program": "our DFT code", "energy_above_hull_meV_per_atom": 8, "magnetic_order": "ferrimagnetic", "kind_of_order_is_decided_in_this_method": false}, "notes_on_the_results": {"notes": ["In 10²¹ V/m², Vzz comes out as −7.68 (asymmetry 0.99) at Ce. That isn't given as a value, since the f shell may be partly filled, and this calculation can't be relied on for which of its orbitals are filled.", "By Löwdin's projections, S1's p orbital along the axis of Vzz holds 1.36 electrons, and the two across it 1.68 each on average; S2's p orbital along the axis of Vzz holds 1.56 electrons, and the two across it 1.57 each on average; S3's p orbital along the axis of Vzz holds 1.37 electrons, and the two across it 1.65 each on average. These counts move charge from anions to cations, so they compare only between sites with like neighbours, and to about 0.03 electron. In our tests such counts followed large changes of a gradient, but not always those of about 10%.", "At Ni and Si, a coarser mesh of k-points may change the gradient by up to a quarter, or by 0.04 × 10²¹ V/m² where it is small.", "The gradients are those of the magnetic state, whose order, uneven filling of the orbitals or slight distortion can give a site a gradient or an asymmetry that the structure's symmetry forbids. Where it makes a site's atoms differ, the largest is given. Vzz runs from +1.79 to +2.48 at S2 and from −7.68 to +7.63 at Ce. An NQR line leaves out the hyperfine field of that order, which would split it.", "Where the asymmetry is near 1, Vzz's sign and axis say little.", "The remaining notes are on the crystal's structure and ground state.", "The magnetic order is undecided, since a search that included doubled cells couldn't be completed, and an order in one may lie lower. Within the cell too, the lowest states are too close to rank with confidence.", "A distortion to a lower symmetry shifts atoms by up to 0.01 Å, which is averaged out in the structure that is given."]}, "run_times": {"this_property": ["Our DFT code, r²SCAN single point with electric field gradients, with its SCF unconverged, 2 runs (24 atoms, 396 k-points, spin-polarised): 39 to 62 min each on 16 vCPUs (Intel Xeon).", "Our DFT code, r²SCAN single point with electric field gradients, 2 runs (24 atoms, spin-polarised): 31 min (180 k-points) and 46 min (396 k-points) on 32 vCPUs (Intel Xeon).", "Our DFT code, r²SCAN single point (24 atoms, 180 k-points, spin-polarised): 19 min on 32 vCPUs (Intel Xeon).", "Together these used 78 vCPU-hours."]}}